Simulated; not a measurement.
{"formula": "WTe2", "space_group": "Pmn2_1", "property": "the optical frequencies, with the atoms that move in each", "method": {"name": "lattice dynamics at Γ, starting from the crystal as relaxed in vdW-DF3-opt2", "program": "VASP 6.6.1", "run_in": "vdW-DF3-opt2", "as_run": ["VASP calculated the vibrations at Γ from displacements in vdW-DF3-opt2, for the relaxed crystal."], "in_general": "The harmonic frequencies at the zone centre of the primitive cell are calculated in the ground state's own method and magnetic order, for a metal or an insulator. They leave out the longitudinal shift, anharmonicity and the rest of the zone, so they can't show that a crystal is stable. Against 15 or more crystals' measurements, r²SCAN's and HSE06's highest frequency was typically 2 or 3% off, more if soft. Our DFT code gives the force constants, or VASP the forces on displaced atoms, from which our own scripts take them. The scripts impose the crystal's symmetry and the acoustic sum rule, and find the modes."}, "notes": ["VASP calculated the vibrations at Γ from displacements in vdW-DF3-opt2, for the relaxed crystal."], "caution": "Some of these results are doubtful; see the notes after them.", "values": {"lowest_optical_vibration_at_Γ_in_cm⁻¹": 8, "highest_vibration_at_Γ_without_the_longitudinal_shift_in_cm⁻¹": 231}, "structure": {"cell": {"a": 3.497, "b": 6.281, "c": 14.126}, "sites": [["W", "2a", 0, 0.0468, 0], ["W", "2a", 0, 0.5991, 0.4844], ["Te", "2a", 0, 0.2026, 0.3888], ["Te", "2a", 0, 0.3034, 0.8434], ["Te", "2a", 0, 0.6502, 0.0954], ["Te", "2a", 0, 0.8539, 0.641]], "relaxed_in": "vdW-DF3-opt2", "starting_structure": "a calculated one from the Materials Project"}, "notes_on_the_results": {"notes": ["Optical vibrations at Γ in cm⁻¹, each with the element that has the largest share of its kinetic energy: 8 (57% Te), 24 (57% Te), 28 (54% Te), 76 (83% Te), 86 (64% Te), 86 (84% Te), 88 (64% Te), 110 (99% Te), 110 (100% Te), 113 (94% Te), 113 (82% Te), 115 (92% Te), 117 (81% Te), 123 (94% Te), 127 (82% Te), 128 (91% Te), 130 (91% Te), 132 (88% Te), 132 (81% Te), 151 (51% W), 151 (51% W), 155 (89% Te), 159 (86% Te), 159 (63% W), 160 (64% W), 170 (61% Te), 171 (63% Te), 205 (80% W), 205 (81% W), 209 (62% W), 210 (61% W), 231 (51% W), 231 (51% Te).", "The lowest frequency is too near zero to tell whether the crystal would distort, since for such a vibration a real one under 20 cm⁻¹ can't be told from an imaginary one.", "Each element's frequency in cm⁻¹, if one of its atoms moved in every primitive cell, all in step, with the other atoms held, as a root mean square over sites and directions: W 154 and Te 129. That leaves out the forces between an atom and its own copies, the nearest 3.5 Å away, so an atom that moved alone could be far faster. The root mean square of all the frequencies at Γ, with the three acoustic ones as zero, is 138 cm⁻¹."], "on_the_method": {"caveats": ["The lowest frequency is too near zero to tell whether the crystal would distort, since for such a vibration a real one under 20 cm⁻¹ can't be told from an imaginary one."]}}, "run_times": {"this_calculation": ["VASP, vdW-DF3-opt2 forces in one displaced cell for Γ phonons, 24 runs (12 atoms, 294 k-points): 5.0 to 12 min each on 16 vCPUs, summing to 3.4 h."]}}